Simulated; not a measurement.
{"formula": "Rb2CaGeI6", "space_group": "Fm-3m", "property": "orbital make-up of the electronic states", "method": {"name": "r²SCAN+rVV10, with Löwdin's projections of the states", "program": "our DFT code", "known_error": "In our tests on 61 crystals, our DFT code and VASP agreed within 0.05 eV on a centre and 1 point on a share nine times in ten, but another choice of orbitals often changes a share by 10 to 60% of itself, and typically moves a centre by 0.1 eV, or by 0.3 for an early metal's d and 0.7 for a metal's p."}, "notes": ["Our DFT code projects the states on free atoms' orbitals, made orthogonal by Löwdin's method, and our own script averages over energy, so counts and shares are approximate.", "A shell's centre is the mean energy of the middle 80% of its filled states, over all its element's atoms, and its marks are the means around their 10% and 90% points. Its count includes its share of the bonds, so a formally empty shell has one too.", "Energies are from the valence-band top, and states are counted down to −17 eV. A shell may have gaps between its marks, so its centre is a mean and needn't be a level. Weight in a distant band can pull a mark far out, and the centre too.", "The shares of the highest filled and the lowest empty state are means over any states that are degenerate with them. Those within 0.3 eV can differ, since a flatter band nearby can outweigh that state.", "The rest of the states lies in shells that aren't named, such as most elements' outer s, or in no orbital, as between the atoms. Most metals' empty p shells aren't projected on, so their neighbours' counts and shares take in part of that weight.", "The empty d shell of Ca is projected on for the shares, and not for the counts.", "The d shell of Ca is wide enough to take in part of the neighbours' states, so its weight in the filled states can be too high.", "These states are calculated without spin–orbit coupling, which would split I 5p and Rb 4p.", "The remaining notes are on the crystal's structure and ground state.", "The gap of a halide in r²SCAN+rVV10 is typically 25 to 35% too narrow, by our tests.", "With spin–orbit coupling a gap in r²SCAN+rVV10 is usually too narrow, so it needn't be nearer the real one than the gap without."], "values": {"filled_shells": {"Rb 4p": {"electrons_per_atom": 6.0, "centre_eV": -10.42, "lower_mark_eV": -10.5, "upper_mark_eV": -10.4}, "Ge 4s": {"electrons_per_atom": 2.0, "centre_eV": -6.0, "lower_mark_eV": -9.9, "upper_mark_eV": -0.1}, "Ge 4p": {"electrons_per_atom": 1.8, "centre_eV": null, "lower_mark_eV": null, "upper_mark_eV": -2.4}, "I 5p": {"electrons_per_atom": 5.5, "centre_eV": -1.26, "lower_mark_eV": -2.8, "upper_mark_eV": -0.3}}, "shares_within_0.3_eV_of_the_valence_band_top_percent": {"I 5p": 86, "Ge 4s": 9, "Ca 3d": 2, "the rest": 2}, "shares_within_0.3_eV_of_the_conduction_band_bottom_percent": {"Ge 4p": 57, "I 5p": 10, "Ca 3d": 6, "the rest": 27}, "shares_of_the_highest_filled_state_percent": {"I 5p": 74, "Ge 4s": 23, "the rest": 3}, "shares_of_the_lowest_empty_state_percent": {"Ge 4p": 59, "I 5p": 6, "Ca 3d": 4, "the rest": 31}}, "structure": {"cell": {"a": 11.983}, "sites": [["Rb", "8c", 0.25, 0.25, 0.25], ["Ca", "4a", 0, 0, 0], ["Ge", "4b", 0.5, 0.5, 0.5], ["I", "24e", 0.2545, 0, 0]], "relaxed_in": "r²SCAN+rVV10", "starting_structure": "a calculated one from the Alexandria database"}, "ground_state": {"method": "r²SCAN+rVV10", "program": "our DFT code", "energy_above_hull_meV_per_atom": 80, "magnetic_order": "none"}, "notes_on_the_results": {"notes": ["Part of Ge 4p lies far down, among the s bands, which pull its lower mark down to −11.5 eV, and can pull its centre too, which comes out at −3.94 eV, so neither is given as a value.", "The highest energy at which Rb 4p holds most of the states is −10.39 eV, and the next band begins 3.00 eV above that."]}, "run_times": {"this_property": ["Our DFT code, r²SCAN+rVV10 single point with density of states, 2 runs (10 atoms, 4×4×4 k-mesh, 8×8×8 k-mesh for the density of states): 18 to 20 s each on 16 vCPUs (Intel Xeon).", "Of these, the runs added for the analysis of the shells (methods run: r²SCAN+rVV10) used 4.8 vCPU-minutes.", "Of these, the runs added for the analysis of the band edges (methods run: r²SCAN+rVV10) used 5.3 vCPU-minutes.", "A calculation may also rest on runs that weren't added for it."]}}